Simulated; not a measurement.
{"formula": "Hf3Ti", "space_group": "Imm2", "property": "plasma frequency and Fermi velocity", "method": {"name": "r²SCAN", "program": "The DFT code and BoltzTraP2 26.3.1", "known_error": "In our tests on 28 metals, its plasma frequencies missed the measured ones by 13% in the median and were mostly too high, most of all in the magnets Fe and FeSn, at 1.7 and 2.6 times the measured."}, "notes": ["BoltzTraP2 interpolated the bands from 454 irreducible k-points. The sums over the Fermi surface are at 300 K, without spin–orbit coupling. The plasma frequency is Drude's, unscreened. All electrons are taken to have one mean free path λ, which isn't calculated. Correlations that make electrons heavier are left out."], "structure": {"cell": {"a": 3.15, "b": 9.89, "c": 5.432}, "sites": [["Hf", "2a", 0, 0, 0], ["Hf", "4d", 0, 0.2456, 0.3427], ["Ti", "2b", 0, 0.5, 0.0124]], "relaxed_in": "r²SCAN", "starting_structure": "a calculated one from the Alexandria database"}, "values": {"plasma_frequency_eV": 3.95, "rms_fermi_velocity_1e5_m_per_s": 4.24, "resistivity_times_mean_free_path_1e-16_ohm_m2": 13.9, "lowest_plasma_frequency_eV": 3.93, "highest_plasma_frequency_eV": 3.99, "resistivity_times_mean_free_path_along_best_axis_1e-16_ohm_m2": 13.2, "resistivity_times_mean_free_path_along_worst_axis_1e-16_ohm_m2": 14.5}, "ground_state": {"method": "r²SCAN", "program": "dft", "energy_above_hull_meV_per_atom": 42, "magnetic_order": "none"}, "notes_on_the_results": {"notes": ["The plasma frequency is 3.99 eV along a, 3.93 along c and 3.93 along b, with a root mean square of 3.95. On their own k-mesh, these sums have 0.70 states per eV and atom at the Fermi level.", "The resistivity times λ is 13.2 × 10⁻¹⁶ Ω m² along b, 14.1 along a and 14.5 along c, with a harmonic mean of 13.9.", "The remaining notes are on the crystal's structure and ground state.", "Another structure of this formula, one from OQMD in space group P6_3/mmc, lies 9 meV per atom below the crystal."]}, "run_times": {"this_property": ["r²SCAN single point with band energies, 3 runs (4 atoms, 540 k-points): from 17 s (bands at 159 k-points) to 44 s (bands at 454 k-points) on 4 vCPUs (Intel Xeon), summing to 95 s.", "BoltzTraP2, band interpolation and Boltzmann transport, 2 runs (4 atoms, 6 bands): 5 s (159 irreducible k-points) and 6 s (454 irreducible k-points) on 4 vCPUs (AMD EPYC).", "Together these used 7.1 vCPU-minutes."]}}